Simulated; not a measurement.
{"formula": "Fe3PdAl4", "space_group": "P2/m", "property": "Bader charges", "method": {"name": "r²SCAN, with Bader's analysis of the density", "program": "our DFT code", "known_error": "In our tests on over 100 crystals, our DFT code's and VASP's mean charges of an element differed by 0.01 e in the median, and by about 0.3 e at most, in perchlorates, where our DFT code's match a calculation with all the electrons."}, "notes": ["Sites are numbered by element in the order of the structure's list, and are given only where an element's atoms differ by 0.05 e or more.", "A Bader charge is not an oxidation state: in a salt it's usually smaller, and in an alloy it also counts how the atoms share the space.", "Our own script averages the atoms' charges, and gives any maximum of the density on a bond between two like atoms of a non-metal or metalloid to those atoms.", "Electrons between the atoms, as in an electride, count as an atom's unless the density has a maximum there.", "The remaining notes are on the crystal's structure and ground state.", "r²SCAN puts the magnetic metals Cr, Fe and Co too low in energy beside many of their compounds, so one that has been made can seem unstable, most of all where that element is among its competing phases.", "r²SCAN can give a metal moments that are too large, or that the real one lacks, and can choose the wrong order."], "values": {"mean_charges_e": {"Fe": -1.29, "Pd": -2.15, "Al": 1.51}, "charges_of_unlike_sites_e": {"Al1": 1.45, "Al2": 1.59, "Al3": 1.49}, "mean_basin_volumes_Å3": {"Fe": 17.4, "Pd": 22.2, "Al": 7.5}}, "structure": {"cell": {"a": 4.15, "b": 3.039, "c": 8.285, "beta": 94.22}, "sites": [["Fe", "1a", 0, 0, 0], ["Fe", "2m", 0.4626, 0, 0.2405], ["Pd", "1c", 0, 0, 0.5], ["Al", "1e", 0.5, 0.5, 0], ["Al", "1h", 0.5, 0.5, 0.5], ["Al", "2n", 0.0295, 0.5, 0.7547]], "relaxed_in": "r²SCAN", "starting_structure": "a calculated one from the Alexandria database"}, "ground_state": {"method": "r²SCAN", "program": "our DFT code", "energy_above_hull_meV_per_atom": 40, "magnetic_order": "antiferromagnetic"}, "notes_on_the_results": {"notes": ["The remaining notes are on the crystal's structure and ground state.", "The crystal's relaxation began in space group Pmmm with 8 atoms in the primitive cell, and didn't keep that symmetry."]}, "run_times": {"this_property": ["Our DFT code, r²SCAN single point with Bader charges (16 atoms, 384 k-points, spin-polarised): 28 s on 16 vCPUs (AMD EPYC)."]}}